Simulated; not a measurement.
{"formula": "UCo2P2", "space_group": "P4/nmm", "property": "magnetic ground state among collinear orders", "method": {"name": "r²SCAN", "program": "dft", "known_error": "On compounds of Ce, Yb and the actinides in our tests, it told rightly whether a magnet has a net moment or is an antiferromagnet in 29 of 41, and gave moments to 30 of 43 that have no magnetic order."}, "notes": ["The moments are spins alone, and a site's is that within a sphere whose radius is about 0.4 of its atom's shortest bond.", "A label such as Co1 counts that element's sites, in the structure's order.", "The values with spin–orbit coupling rest on a further run, with no atom moved and the spins started along c. All the others leave it out.", "A partly filled 5f shell has several states in r²SCAN, and a calculation can end in one that is up to 0.1 eV per atom above the lowest, with another gap and another ranking of the magnetic orders. In our tests, r²SCAN's volumes for metals with moments on uranium ran from 4% too small to 7% too large.", "The moments on uranium are the spins alone, without the orbital moment, which opposes the spin and is usually as large or larger. The real moments on uranium, and their order, may be quite different, and in many such metals they vanish.", "The fillings of the 5f orbitals in these states weren't compared, so some of the difference between them may not be a coupling of the spins.", "DFT can miss strong correlation in the 5f bands of uranium, so the real states at the Fermi level may be quite different.", "r²SCAN can give a metal moments that are too large, or that the real one lacks, and can choose the wrong order."], "caution": "Some of these results are doubtful; see the notes after them.", "values": {"magnetic_order": "antiferromagnetic", "kind_of_order_is_decided_in_this_method": false, "net_moment_μB_per_formula_unit": 0.0, "site_moments_μB": {"U": [1.91, -1.91], "Co1": [1.16, -1.16], "Co2": [0.13, -0.13], "P2": [0.04, -0.04]}, "with_spin_orbit": {"sizes_of_spin_moments_μB": {"U": 1.72, "Co": {"from": 0.12, "to": 1.14}}}, "without_it_on_the_same_k_points": {"sizes_of_spin_moments_μB": {"U": 1.91, "Co": {"from": 0.14, "to": 1.16}}}, "list_of_orders": [{"order": "the ground state's order (spins opposed in none of the Co1–Co1 pairs at 2.78 Å, all of the Co1–U pairs at 2.98 Å, all of the U–U pairs at 5.24 Å, none at 5.28 Å and none of the Co1–U pairs at 6.97 Å)", "energy_meV_per_magnetic_atom": -58}, {"order": "spins opposed in none of the Co1–Co1 pairs at 2.78 Å, all of the Co1–U pairs at 2.98 Å, none of the U–U pairs at 5.24 Å, none at 5.28 Å and all of the Co1–U pairs at 6.97 Å", "energy_meV_per_magnetic_atom": -56}, {"order": "spins opposed in none of the Co1–Co1 pairs at 2.78 Å, half of the Co1–U pairs at 2.98 Å, all of the U–U pairs at 5.24 Å, all at 5.28 Å and half of the Co1–U pairs at 6.97 Å", "energy_meV_per_magnetic_atom": -39}, {"order": "parallel spins (0.8 μB on Co)", "energy_meV_per_magnetic_atom": 0}, {"order": "spins opposed in all of the Co1–Co1 pairs at 2.78 Å, half of the Co1–U pairs at 2.98 Å, none of the U–U pairs at 5.24 Å, all at 5.28 Å and half of the Co1–U pairs at 6.97 Å (0.6 μB on Co)", "energy_meV_per_magnetic_atom": 81}]}, "structure": {"origin_choice": 2, "cell": {"a": 3.979, "c": 8.792}, "sites": [["U", "2c", 0.25, 0.25, 0.249], ["Co", "2a", 0.75, 0.25, 0], ["Co", "2c", 0.25, 0.25, 0.6098], ["P", "2b", 0.75, 0.25, 0.5], ["P", "2c", 0.25, 0.25, 0.8643]], "relaxed_in": "r²SCAN", "starting_structure": "a calculated one from the Materials Project"}, "ground_state": {"method": "r²SCAN", "program": "dft", "energy_above_hull_meV_per_atom": 0}, "notes_on_the_results": {"notes": ["By their coarse meshes of k-points, the list's energies can be several meV off.", "The magnetic order is undecided, since the lowest states are too close to rank with confidence. One of them has a net moment of 1.1 μB per formula unit, and the values are for another. Spins are parallel out to 2.81 Å, and opposed in all of the Co1–U pairs at 2.96 Å and in none of the Co1–Co1 pairs at 3.98 Å. The spins form alternating (001) layers, 2.2 to 4.4 Å apart.", "This is the lowest state found from 13 collinear starts. The list's distances and energies, per magnetic atom, are from rougher runs with fewer k-points, on the structure relaxed from parallel spins. With the two compared states relaxed and with the full k-points, this state lies 74 meV per magnetic atom below parallel spins. The list leaves out further states, from +0.5 up. The atoms that count as magnetic here are all of the U and half of the Co."]}}